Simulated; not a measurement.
{"formula": "Zr3Pd3Al2", "space_group": "P6_3/mcm", "property": "plasma frequency and Fermi velocity", "method": {"name": "r²SCAN", "program": "The DFT code and BoltzTraP2 26.3.1", "known_error": "In our tests on 28 metals, its plasma frequencies missed the measured ones by 13% in the median and were mostly too high, most of all in the magnets Fe and FeSn, at 1.7 and 2.6 times the measured."}, "notes": ["BoltzTraP2 interpolated the bands from 2700 irreducible k-points. The sums over the Fermi surface are at 300 K, without spin–orbit coupling. The plasma frequency is Drude's, unscreened. All electrons are taken to have one mean free path λ, which isn't calculated. Correlations that make electrons heavier are left out."], "structure": {"cell": {"a": 7.896, "c": 5.295}, "sites": [["Zr", "6g", 0.2536, 0, 0.25], ["Pd", "6g", 0.5973, 0, 0.25], ["Al", "4d", "1/3", "2/3", 0]], "relaxed_in": "r²SCAN", "starting_structure": "a calculated one from the Alexandria database"}, "values": {"plasma_frequency_eV": 2.77, "rms_fermi_velocity_1e5_m_per_s": 2.7, "resistivity_times_mean_free_path_1e-16_ohm_m2": 18.8, "lowest_plasma_frequency_eV": 2.25, "highest_plasma_frequency_eV": 3.6, "resistivity_times_mean_free_path_along_best_axis_1e-16_ohm_m2": 12.8, "resistivity_times_mean_free_path_along_worst_axis_1e-16_ohm_m2": 24.7}, "ground_state": {"method": "r²SCAN", "program": "dft", "energy_above_hull_meV_per_atom": 30, "magnetic_order": "none"}, "notes_on_the_results": {"notes": ["The plasma frequency is 2.25 eV in the ab plane and 3.60 along c, with a root mean square of 2.77. On their own k-mesh, these sums have 0.72 states per eV and atom at the Fermi level.", "The resistivity times λ is 24.7 × 10⁻¹⁶ Ω m² in the ab plane and 12.8 along c, with a harmonic mean of 18.8."]}, "run_times": {"this_property": ["r²SCAN single point with band energies, 15 runs (16 atoms, 200 k-points): from 10 s (bands at 35 k-points) to 37 s (bands at 675 k-points) on 16 vCPUs, summing to 6.1 min.", "BoltzTraP2, band interpolation and Boltzmann transport, 6 runs (16 atoms): from 4 s (10 bands, 35 irreducible k-points) to 85 s (12 bands, 2,700 irreducible k-points) on 4 vCPUs (AMD EPYC), summing to 1.9 min.", "Together these used 1.7 vCPU-hours."]}}